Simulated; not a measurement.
{"formula": "PrNiGe3", "space_group": "Cmmm", "property": "relaxed structure and formation energy", "method": {"name": "r²SCAN", "program": "our DFT code", "known_error": "On compounds of trivalent lanthanides with 4f in the core in our tests, it missed measured volumes by 1.5% and five formation enthalpies by 0.1 eV per atom on average. Its competing phases and elements may have used one too. Put on one zero, their energies agreed within 0.13 meV per atom in nine of ten, but about one magnetic run in fifty ended in another state."}, "notes": ["A learned potential took the relaxation's first steps, and DFT finished it. No distortion of lower symmetry was looked for, except any that an order of spins or orbitals brings, so the crystal may be unstable against one.", "The hull is built from a list of measured and predicted phases of these elements, in the same method. Most of those were relaxed by a learned potential and then loosely by DFT, which in a few left the potential's cell as it was.", "The states at the Fermi level are averaged over about 0.1 eV.", "A label such as Ge1 counts that element's sites, in the structure's order.", "The formation energy is relative to double hcp Pr, ferromagnetic fcc Ni and diamond Ge.", "Pr is calculated as trivalent, with its 4f electrons held in the core, so their moment and levels are left out. Its PAW file is pslibrary's, regenerated with an added f projector that was set by agreement with VASP.", "Holding 4f in the core leaves false steps in formation energy from one lanthanide to the next. The energy above the hull mostly cancels these steps. A frozen 4f shell overstates the lanthanides' contraction. In our r²SCAN tests against measured cells, insulators' volumes were typically 2% too large with Pr or Nd and 1 to 2% too small with Dy to Tm, against 0.5% too large with Y, La or Lu."], "caution": "Some of these results are doubtful; see the notes after them.", "structure": {"cell": {"a": 4.147, "b": 21.775, "c": 4.191}, "sites": [["Pr", "4i", 0, 0.1682, 0], ["Ni", "4j", 0, 0.3923, 0.5], ["Ge", "4i", 0, 0.4435, 0], ["Ge", "4j", 0, 0.0566, 0.5], ["Ge", "4j", 0, 0.2843, 0.5]], "relaxed_in": "r²SCAN", "before_relaxation": {"source": "a calculated one from the Materials Project", "space_group": "Cmmm", "cell": {"a": 4.144, "b": 21.788, "c": 4.191}, "sites": [["Pr", "4i", 0, 0.1683, 0], ["Ni", "4j", 0, 0.3921, 0.5], ["Ge", "4i", 0, 0.4435, 0], ["Ge", "4j", 0, 0.0565, 0.5], ["Ge", "4j", 0, 0.2843, 0.5]]}}, "values": {"formation_energy_eV_per_atom": -0.619, "energy_above_hull_meV_per_atom": 7, "band_gap_eV": 0.0, "states_at_fermi_level_per_eV_per_atom": 0.27, "unenhanced_sommerfeld_coefficient_mJ_per_K2_per_mol_of_atoms": 0.63, "density_g_per_cm3": 7.33, "volume_Å3_per_atom": 18.93, "magnetic_order_without_4f_moments": "none", "dimensions_of_bonding": 3, "is_polar": false, "nearest_neighbours_Å": {"Ni–Ge": 2.35, "Pr–Ge": 3.12}, "neighbours": {"Pr": "10 Ge at 3.12 to 3.28 Å and 4 Ni at 3.23 Å", "Ni": "5 Ge (3 at 2.35 and 2 at 2.37 Å) and 4 Pr at 3.23 Å", "Ge1": "2 Ni at 2.37 Å, 1 Ge at 2.46 Å and 2 Pr at 3.20 Å [4 more Ge at 2.95 Å]", "Ge2": "2 Ni at 2.35 Å, 1 Ge at 2.46 Å and 2 Pr at 3.21 Å [4 more Ge at 2.95 Å]", "Ge3": "1 Ni at 2.35 Å, 2 Ge at 2.56 Å and 6 Pr (4 at 3.12 and 2 at 3.28 Å)"}, "lowest_mixture_of_other_formulas": [{"formula": "PrNiGe2", "space_group": "Cmcm", "share_of_atoms": 0.8, "formation_energy_eV_per_atom": -0.782, "structure_is_from": "the Materials Project"}, {"formula": "Ge", "share_of_atoms": 0.2}], "energy_above_that_mixture_meV_per_atom": 7}, "notes_on_the_results": {"notes": ["Learned potentials relaxed some other structures of this formula and put them higher, and DFT didn't calculate them, so one may still be lower. The nearest is in space group I4mm, and is estimated to lie about 35 meV per atom higher.", "The relaxed crystal is itself among the listed phases, one from the Materials Project, and the Materials Project or the COD lists a sample in its space group.", "No lower state came from starting with parallel or opposed spins.", "Its electrons could fill whole bands, but these overlap the next by at least 1.86 eV."]}, "run_times": {"relaxation_and_ground_state": ["The learned potential PET-OMat, first guess at the structure, which DFT may not use (10 atoms): 7 s on 4 vCPUs (AMD EPYC).", "Our DFT code, r²SCAN single point, 14 runs: from 9 s (10 atoms, 200 k-points, light settings) to 1.7 min (20 atoms, 144 k-points, spin-polarised, light settings) on 4 vCPUs, summing to 8.7 min.", "Our DFT code, r²SCAN relaxation (10 atoms, 243 k-points, 6 steps): 14 s on 4 vCPUs (AMD EPYC 9R45).", "Our DFT code, r²SCAN single point with band energies (10 atoms, 240 k-points, bands at 254 k-points): 50 s on 4 vCPUs (Intel Xeon 6975P-C).", "Together these used 40 vCPU-minutes."]}}